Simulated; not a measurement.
{"property": "hyperfine couplings of a paramagnetic defect, as ESR and ENDOR would see them", "host": "monoclinic HfO₂", "formula": "HfO2", "defect": "In on a site of Hf next to a vacancy of O", "symbol": "In_Hf–v_O", "charge": -2, "spin_S": "1/2", "lies_on": "site 2 of O's 2 kinds (3 Hf at a mean 2.08 Å in the crystal)", "method": "Every coupling is calculated by DFT, and not measured, in the plane-wave PAW program VASP 6.6.1 (a patched build), with the tensors as in Szász, Hornos, Marsman and Gali (Phys. Rev. B 88, 075202). Each is under its method's name: the screened hybrid HSE06; DD-PBE0, an unscreened hybrid with a share of 1/ε∞ = 0.22 of exact exchange (with ε∞ from r²SCAN in our DFT code); the meta-GGA r²SCAN; or the GGA PBEsol. With less exact exchange a trapped carrier tends to spread further. The cell has 144 sites, on r²SCAN's lattice from our DFT code, with the Γ point alone, a cutoff of 400 eV and the PAW files Hf_sv, In_d and O. The starting structure and the spin came from an earlier search over sites, shapes and spins, in r²SCAN and HSE06 in our DFT code. HSE06 relaxed it at that spin, aiming at forces under 0.05 eV/Å. Each method was then made self-consistent at that one structure and spin, from HSE06's orbitals. The contact term includes VASP's perturbative term for the core's polarisation at O, which VASP finds with a GGA's potential in every method. It leaves out the frozen core's polarisation at Hf and In. No quadrupole coupling is given for Hf, as the field gradient there depends too much on the PAW file or on spin–orbit coupling. The calculation is scalar-relativistic, with no spin–orbit coupling, and so has no g shift and no orbital term. It has no vibrations either. Nuclear spins, moments and abundances are from EasySpin's table, after Stone (IAEA INDC(NDS)-0658 and 0650).", "lab_check": "Couplings of a host's own d metal, or of a guest like it, with spin in its d shell are hardly checked, and may be as poor as those of other transition metals. For transition-metal guests' own nuclei, the method missed its check against 28 measured couplings: HSE06's median error in a coupling's size was 39%, with 8 within 30%. DD-PBE0's was 39%, r²SCAN's 51% and PBEsol's 48%. Even the 16 d³ and d⁵ ions of V to Fe, which have little orbital moment, were all too small in size in HSE06, by 30 to 57%. The 5 d⁷ and d⁸ ions of Co, Ni and Cu, whose orbital term is left out, were all too large, by 15 to 216%. For nuclei other than transition-metal guests' own, the method passed its check against 73 measured couplings of 45 centres: HSE06's median error in a coupling's size was 7%, with 65 within 30%. DD-PBE0's was 7%, r²SCAN's 10% and PBEsol's 19%. HSE06's median error in 16 measured quadrupole couplings' sizes was 8%, and 58 of 71 centres had the point group of their source's model. Signs weren't checked, and many of the measured values were read from abstracts or from others' tables. Another 8 measured centres have no finished calculation.", "known_error": "In tests in HSE06 on a few centres, the largest coupling of the atom with the most spin changed by up to 7% in a cell twice as large (5 centres, in SiC, AlN, Si₃N₄ and HfO₂), by up to 3% with a higher cutoff and finer grids (9 centres), and by under 1% when relaxed further (10). In the first two of those tests, weaker couplings changed by up to 11% and 6%. All of those were at the Γ point. For five more centres in smaller cells of InGaZnO₄, In₂O₃ and ZnO, three of them at a mean-value point, the higher cutoff and finer grids changed none by over 4%. In narrower gaps the spin reaches further, and the errors are larger: for Se⁺ in Si, in PBEsol, 512 sites on a mesh changed the nearest Si's coupling by about 20%, and a weaker one by over a factor of two. Each PAW file was tested on a few small radicals or free ions, against all-electron X2C in PySCF in the same functional, with the coupling's operator by our own code. Each isotope below has VASP's error in a for the worst test with s-like spin, and for the worst with pure p or d spin, whose a comes from polarisation alone, where there was such a test. Those errors are percentages of the all-electron HSE06 value, and a positive one lies on the side away from zero. With p or d spin, much of r²SCAN's and PBEsol's difference from HSE06 in a is this error in the core's treatment, so b and the atoms' spins compare the functionals more fairly. The field gradients weren't tested in that way. Quadrupole couplings of B, Zn, Ga, Ge and In may be somewhat off. Searching 61 defects again, with three times the random moves, found a lower state at 7 of their 183 stable charges (4%).", "definitions": "Couplings are for H = S·A·I, with the state's whole spin S, and include the sign of the isotope's magnetic moment. The isotropic part a is the contact term. The axial part b is half of the dipolar principal value of largest size, so an axial tensor has a + 2b along its axis and a − b across it. At g = 2, 28.0 MHz splits a line by 1 mT. Vzz is the electric field gradient's principal value of largest size, and η is |Vxx − Vyy|/|Vzz|. In the methods other than HSE06, b and Vzz are from the principal values whose axes lie nearest to HSE06's. An atom's spin is the net spin, in electrons, of all the space that is nearer to it than to any other atom, so a vacancy's is shared among its neighbours. The parts by angular momentum are those within its PAW sphere, which misses much of a diffuse orbital and can take in some of a neighbour's. Places are in Å from the defect's middle. They and the axes are in the Cartesian frame of the primitive cell below. A small v is a vacancy.", "notes": ["Spin lies in the d shell of Hf. Except in high-spin d⁵ and octahedral d³, the missing orbital term can change its couplings by up to a factor of three, or even their sign."], "structure_in_HSE06": {"in_words": "One In lies 0.86 Å from a 7-fold site of Hf, with 4 O at 2.17 to 2.55 Å. A 3-fold site of O is empty, 1.22 Å from the In.", "atoms_as_element_x_y_z_spin": ["In 0.50 0.31 0.17 0.05", "Hf -1.70 -1.78 0.58 0.38", "O 0.07 2.32 0.84 0.00", "O 1.89 -0.72 1.58 0.00", "Hf -1.25 0.38 -2.18 0.00", "O 0.44 1.41 -1.91 0.00", "O -2.72 -0.76 -1.10 0.04", "O 2.36 -0.86 -1.12 0.01", "O -0.08 -1.18 -2.78 0.02", "O 0.07 -2.87 0.82 0.03", "O -0.95 -1.22 2.47 0.04", "O -2.28 1.90 -0.90 0.02"]}, "spin_on_all_atoms_by_element": {"HSE06": {"Hf": 0.61, "In": 0.05, "O": 0.34}, "DD-PBE0": {"Hf": 0.61, "In": 0.05, "O": 0.34}, "r²SCAN": {"Hf": 0.61, "In": 0.05, "O": 0.34}, "PBEsol": {"Hf": 0.6, "In": 0.05, "O": 0.35}}, "isotopes": {"¹¹⁵In": {"I": "9/2", "γ/2π_MHz/T": 9.386, "Q_barn": 0.77, "natural_abundance_percent": 95.71, "tests_on_radicals": {"with s-like spin": {"all_electron_a_in_HSE06_MHz": 3007, "VASP's_error_percent": {"HSE06": -3, "r²SCAN": 0, "PBEsol": 1}}, "with pure p spin": {"all_electron_a_in_HSE06_MHz": -489, "VASP's_error_percent": {"HSE06": -3, "r²SCAN": 2, "PBEsol": -2}}, "VASP's_error_in_b_in_HSE06_percent": 0}}, "¹⁷⁷Hf": {"I": "7/2", "γ/2π_MHz/T": 1.728, "Q_barn": 3.37, "natural_abundance_percent": 18.6, "tests_on_radicals": {"with pure d spin": "none", "with s-like spin": {"all_electron_a_in_HSE06_MHz": 511, "VASP's_error_percent": {"HSE06": 10, "r²SCAN": 10, "PBEsol": 12}}, "VASP's_error_in_b_in_HSE06_percent": -7}}, "¹⁷O": {"I": "5/2", "γ/2π_MHz/T": -5.774, "Q_barn": -0.0256, "natural_abundance_percent": 0.038, "tests_on_radicals": {"with s-like spin": {"all_electron_a_in_HSE06_MHz": -275, "VASP's_error_percent": {"HSE06": 3, "r²SCAN": 15, "PBEsol": 6}}, "with pure p spin": {"all_electron_a_in_HSE06_MHz": -58.8, "VASP's_error_percent": {"HSE06": 5, "r²SCAN": 69, "PBEsol": 19}}, "VASP's_error_in_b_in_HSE06_percent": 2}}}, "about_the_shells": "No symmetry was imposed on the runs. The approximate point group has those of the crystal's operations that keep the nearby atoms within 0.07 Å (0.2 Å in a flexible network, if its bonds match), and the main spins and their couplings within 15%, in HSE06 or on a mesh if one was run. Spins and tensors are averaged over it, since the supercell and its k-point often have less symmetry than the defect. Where they split like nuclei by more than that, the group found is too low. A shell is the nuclei of one element that lie about as far from the defect's middle and whose principal values match within about 5% of the largest, by symmetry or by chance. Its values are their mean, and its place, neighbours and axis are those of one of them. Only the defect's own atoms, those with the most spin and the most strongly coupled are given, and none that lies nearly as close to the defect's image in the next cell. The values are for one frozen structure, whose spin can be gathered on fewer atoms than ESR finds. A real centre that hops or tunnels between like distortions shows their average, and one on another of the host's sites may differ.", "approximate_point_group": "C1", "shells": [{"nucleus": "¹¹⁵In", "count": 1, "role": "the defect's own", "place_Å": "0.50 0.31 0.17", "from_the_nearest_atom_with_the_most_spin_Å": 3.06, "neighbours": "3 O at 2.17 to 2.36 Å", "spin_on_each_atom": {"HSE06": 0.048, "DD-PBE0": 0.049, "r²SCAN": 0.047, "PBEsol": 0.048}, "spin_in_its_sphere_in_HSE06": {"s": -0.011, "p": 0.015, "d": 0.004}, "isotropic_a_MHz": {"HSE06": -323, "DD-PBE0": -307, "r²SCAN": -249, "PBEsol": -168}, "axial_b_MHz": {"HSE06": 16.5, "DD-PBE0": 16.6, "r²SCAN": 17.4, "PBEsol": 16.4}, "principal_values_in_HSE06_MHz": [-343, -336, -290], "axis_of_b_in_HSE06": "-0.52 0.52 0.68", "quadrupole_coupling_eQVzz/h_MHz": {"HSE06": 231, "DD-PBE0": 228, "r²SCAN": 220, "PBEsol": 205}, "η_in_HSE06": 0.99}, {"nucleus": "¹⁷⁷Hf", "count": 1, "role": "the one with the most spin in HSE06", "place_Å": "-1.70 -1.78 0.58", "neighbours": "6 O at 2.10 to 2.24 Å", "spin_on_each_atom": {"HSE06": 0.377, "DD-PBE0": 0.37, "r²SCAN": 0.354, "PBEsol": 0.306}, "spin_in_its_sphere_in_HSE06": {"s": 0.002, "p": 0.004, "d": 0.29}, "isotropic_a_MHz": {"HSE06": -29.0, "DD-PBE0": -26.5, "r²SCAN": -25.8}, "axial_b_MHz": {"HSE06": 8.77, "DD-PBE0": 8.81, "r²SCAN": 7.31, "PBEsol": 7.57}, "principal_values_in_HSE06_MHz": [-46.2, -29.3, -11.4]}, {"nucleus": "¹⁷⁷Hf", "count": 1, "place_Å": "-4.32 -2.26 2.72", "from_the_nearest_atom_with_the_most_spin_Å": 3.42, "neighbours": "7 O at 2.05 to 2.23 Å", "spin_on_each_atom": {"HSE06": 0.013, "DD-PBE0": 0.013, "r²SCAN": 0.015, "PBEsol": 0.018}, "spin_in_its_sphere_in_HSE06": {"s": 0.001, "d": 0.012}, "isotropic_a_MHz": {"HSE06": 21.9, "DD-PBE0": 22.2, "r²SCAN": 20.5, "PBEsol": 23.2}, "axial_b_MHz": {"HSE06": -0.66, "DD-PBE0": -0.67, "r²SCAN": -0.67, "PBEsol": -0.78}, "principal_values_in_HSE06_MHz": [22.9, 22.3, 20.6], "axis_of_b_in_HSE06": "-0.37 0.68 0.63"}, {"nucleus": "¹⁷⁷Hf", "count": 1, "place_Å": "-3.81 0.76 0.12", "from_the_nearest_atom_with_the_most_spin_Å": 3.33, "neighbours": "7 O at 2.08 to 2.23 Å", "spin_on_each_atom": {"HSE06": 0.094, "DD-PBE0": 0.095, "r²SCAN": 0.094, "PBEsol": 0.097}, "spin_in_its_sphere_in_HSE06": {"p": 0.001, "d": 0.075}, "isotropic_a_MHz": {"HSE06": -12.8, "DD-PBE0": -12.2, "r²SCAN": -18.3, "PBEsol": -7.51}, "axial_b_MHz": {"HSE06": 3.3, "DD-PBE0": 3.4, "r²SCAN": 3.05, "PBEsol": 3.62}, "principal_values_in_HSE06_MHz": [-16.9, -15.3, -6.21], "axis_of_b_in_HSE06": "0.99 -0.08 0.09"}, {"nucleus": "¹⁷O", "count": 1, "place_Å": "-3.36 -0.73 1.57", "from_the_nearest_atom_with_the_most_spin_Å": 2.2, "neighbours": "4 Hf at 2.13 to 2.26 Å", "spin_on_each_atom": {"HSE06": 0.076, "DD-PBE0": 0.076, "r²SCAN": 0.075, "PBEsol": 0.071}, "spin_in_its_sphere_in_HSE06": {"p": 0.018}, "isotropic_a_MHz": {"HSE06": -2.2, "DD-PBE0": -2.18, "r²SCAN": -7.39, "PBEsol": -0.17}, "core's_part_of_a_in_HSE06_MHz": 3.45, "axial_b_MHz": {"HSE06": -6.13, "DD-PBE0": -6.13, "r²SCAN": -6.15, "PBEsol": -5.57}, "principal_values_in_HSE06_MHz": [-14.5, 4.8, 3.06], "axis_of_b_in_HSE06": "0.64 0.69 -0.33", "quadrupole_coupling_eQVzz/h_MHz": {"HSE06": -0.29, "DD-PBE0": -0.3, "r²SCAN": -0.32, "PBEsol": -0.31}, "η_in_HSE06": 0.63}, {"nucleus": "¹⁷O", "count": 1, "place_Å": "-0.08 -1.18 -2.78", "from_the_nearest_atom_with_the_most_spin_Å": 3.78, "neighbours": "3 Hf at 2.04 to 2.14 Å", "spin_on_each_atom": {"HSE06": 0.019, "DD-PBE0": 0.019, "r²SCAN": 0.018, "PBEsol": 0.016}, "spin_in_its_sphere_in_HSE06": {"s": 0.001, "p": 0.005}, "isotropic_a_MHz": {"HSE06": -9.62, "DD-PBE0": -9.62, "r²SCAN": -10.1, "PBEsol": -8.64}, "core's_part_of_a_in_HSE06_MHz": 0.7, "axial_b_MHz": {"HSE06": -1.15, "DD-PBE0": -1.15, "r²SCAN": -1.23, "PBEsol": -0.99}, "principal_values_in_HSE06_MHz": [-11.9, -8.53, -8.41], "axis_of_b_in_HSE06": "-0.17 -0.18 0.97", "quadrupole_coupling_eQVzz/h_MHz": {"HSE06": 1.24, "DD-PBE0": 1.2, "r²SCAN": 1.06, "PBEsol": 1.0}, "η_in_HSE06": 0.45}, {"nucleus": "¹⁷⁷Hf", "count": 1, "place_Å": "-3.44 -2.26 -2.50", "from_the_nearest_atom_with_the_most_spin_Å": 3.57, "neighbours": "7 O at 2.04 to 2.26 Å", "spin_on_each_atom": {"HSE06": 0.008, "DD-PBE0": 0.009, "r²SCAN": 0.011, "PBEsol": 0.013}, "spin_in_its_sphere_in_HSE06": {"d": 0.008}, "isotropic_a_MHz": {"r²SCAN": 8.46, "PBEsol": 9.31}, "axial_b_MHz": {"HSE06": -0.34, "DD-PBE0": -0.34, "r²SCAN": -0.33, "PBEsol": -0.32}, "principal_values_in_HSE06_MHz": [10.6, 10.5, 9.5], "axis_of_b_in_HSE06": "-0.36 0.89 -0.29"}, {"nucleus": "¹⁷⁷Hf", "count": 1, "place_Å": "-4.34 2.93 2.71", "from_the_nearest_atom_with_the_most_spin_Å": 5.8, "neighbours": "7 O at 2.04 to 2.26 Å", "spin_on_each_atom": {"HSE06": 0.007, "DD-PBE0": 0.007, "r²SCAN": 0.009, "PBEsol": 0.011}, "spin_in_its_sphere_in_HSE06": {"d": 0.006}, "isotropic_a_MHz": {"HSE06": 9.72, "DD-PBE0": 9.97, "r²SCAN": 8.7, "PBEsol": 9.39}, "axial_b_MHz": {"HSE06": -0.34, "DD-PBE0": -0.35, "r²SCAN": -0.36, "PBEsol": -0.49}, "principal_values_in_HSE06_MHz": [10.4, 9.73, 9.04]}], "agreement_between_methods": {"about": "Each is against HSE06. The overlap is 1 − Σ|s − s′|/Σ(|s| + |s′|) over all atoms, and is 1 where their spins are the same. The counts and the mean are over the shells above that have a principal value of 5 MHz or more in HSE06, and the mean is of the changes' sizes, in the principal value whose axis lies nearest to that of HSE06's largest. DD-PBE0 has nearly HSE06's share of exact exchange in this host, so their agreement is little test.", "DD-PBE0": {"overlap_of_the_atoms'_spins": 0.99, "shells_with_the_same_sign_of_a": "8 of 8", "same_strongest_shell": true, "mean_change_in_the_largest_principal_value_percent": 2}, "r²SCAN": {"overlap_of_the_atoms'_spins": 0.96, "shells_with_the_same_sign_of_a": "8 of 8", "same_strongest_shell": true, "mean_change_in_the_largest_principal_value_percent": 17}, "PBEsol": {"overlap_of_the_atoms'_spins": 0.91, "shells_with_the_same_sign_of_a": "8 of 8", "same_strongest_shell": true, "mean_change_in_the_largest_principal_value_percent": 21}}, "host_crystal": {"space_group": "P2_1/c", "primitive_cell_Å": ["5.1136 0.0000 -0.0068", "0.0000 5.1816 0.0000", "-0.8647 0.0000 5.2237"], "supercell_matrix": [[-1, 2, -1], [1, 2, 1], [2, -1, -1]], "nearest_image_Å": 12.4}, "run_times": ["a rough start in PBEsol or PBEsol+U, an HSE06 relaxation, and the couplings in HSE06 and then in the three other methods, in VASP (143 atoms): 5,837 s on 16 vCPUs (AMD EPYC)."]}